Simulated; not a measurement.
{"formula": "SrIn5Ga", "space_group": "P4/mmm", "property": "optical response and colour of a metal", "method": {"name": "r²SCAN", "program": "dft", "known_error": "In our tests on 21 metals, its reflectance near 633 nm missed the measured one by 4 percentage points in the median, but by 19 to 28 in copper, TiN and AuAl₂, and in an earlier test by 38 in VN."}, "notes": ["The spectrum is that of independent particles, without local fields or spin–orbit coupling. The free electrons' damping isn't calculated, but taken as 0.1 eV. The transitions between bands are smeared by 0.1 eV, and their lifetimes, which would smooth peaks and dips, are left out.", "A reflectance is a flat surface's at normal incidence, and the colour is that of its mirror reflection in daylight. They and ε are means over polarisations. The film is free-standing and has that mean ε, and the sunlight is AM1.5G. The sphere is far smaller than the wavelength, and a value for a range is a mean over photon energy.", "The lowest plasmon is taken as the first energy at which ε₁ rises through zero with an ε₂ under 2, or under 5 if that zero is sharp. The strongest peak of energy loss can lie far higher. Over 8 eV ε₁ often grazes zero, so the plasmon can be many eV wide, and another zero could have counted. Its energy hasn't been tested against measurement."], "values": {"unscreened_plasma_energy_of_free_electrons_eV": 6.1, "least_unscreened_plasma_energy_over_polarisations_eV": 5.83, "polarisation_of_plasmon_and_onset": "none, as they are those of the mean ε", "lowest_plasmon_eV": 11.22, "interband_onset_eV": null, "reflectance_percent": {"450 nm": 73, "550 nm": 74, "633 nm": 74, "650 nm": 74}, "permittivity_at_633_nm": {"ε1": -20, "ε2": 24}, "interband_ε2": {"0.5 eV": 116, "0.75 eV": 65, "1 eV": 45, "1.25 eV": 39, "1.5 eV": 30, "2 eV": 23, "3 eV": 9.8, "5 eV": 2.8}, "plasmonic_quality_−ε1/ε2_at_633_nm": 0.84, "colour_CIELAB": {"L*": 89, "a*": 0, "b*": 1, "C*": 1}, "sunlight_absorbed_by_an_opaque_piece_percent": 23, "daylight_through_a_10_nm_film_percent": 18, "width_of_hyperbolic_range_eV": 0.0, "absorption_of_a_small_sphere_in_water_um2_per_um3": {"400 to 700 nm": 11, "700 to 1350 nm": 2.7}, "mean_interband_ε2_from_800_to_2500_nm": 53}, "structure": {"cell": {"a": 4.952, "c": 7.719}, "sites": [["Sr", "1a", 0, 0, 0], ["In", "1c", 0.5, 0.5, 0], ["In", "4i", 0, 0.5, 0.2972], ["Ga", "1b", 0, 0, 0.5]], "relaxed_in": "r²SCAN", "starting_structure": "a calculated one from the Alexandria database"}, "ground_state": {"method": "r²SCAN", "program": "dft", "energy_above_hull_meV_per_atom": 90, "magnetic_order": "none"}, "notes_on_the_results": {"notes": ["The free electrons' plasma energy is 6.10 eV (6.2 across c and 5.8 along c). With the transitions between bands, the lowest plasmon lies at 11.22 eV, where the mean ε₁ rises through zero and ε₂, with the free electrons' part, is 0.18.", "The mean ε₂ of the transitions between bands is already over 1 at 0.3 eV, the lowest energy that is looked at, so no onset is given. A clear window, in which it stays under 1 just above the plasmon, is looked for only where the plasmon lies under 5 eV.", "The absorption of a small sphere of it in water has no strong, clear peak between 0.5 and 5 eV, but rises to 132 μm² per μm³ by 5 eV. The sphere's plasmon needs ε₁ near −3.5 and a small ε₂."]}, "run_times": {"this_property": ["r²SCAN single point with independent-particle optics (7 atoms, 288 k-points, 144-point k-mesh for the optics, 103 bands, k·p interpolation between the k-points): 90 s on 4 vCPUs (Intel Xeon)."]}}